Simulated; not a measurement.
{"film": "amorphous In–Ga–Zn oxide (In:Ga:Zn = 2:3:1)", "defect": "one added H", "series": "Added H atoms in amorphous In–Ga–Zn oxide (In:Ga:Zn = 2:3:1), from site to site", "method": "Plane-wave PAW DFT in our DFT code, at the one k-point (¼, ¼, ¼) and at the film's own fixed lattice. r²SCAN found the structures, with the middle of a smooth cutoff at 330 eV in the searches and then at 540 eV. HSE06, DD-PBE0 and HISS are single points at those structures, at 510 eV. DD-PBE0 has 1/ε∞ = 0.282 of exact exchange, by the film's calculated ε∞, and HISS is a double range-separated hybrid. An even number of electrons was relaxed without spin, and then tested for a lower magnetic state in r²SCAN, but in the hybrids only at saddles with a narrow gap. \"HSE06, relaxed\" is no single point, but has each structure converged again in HSE06. At each charge DFT relaxed starting structures about the site, and for a full shell that stayed there a learned potential proposed more. The lowest form at the site was taken, which needn't be the lowest in the cell. Where hops were searched, it then settled, step by step, into any lower minimum that it reaches with its electrons kept, either over less than 0.2 eV or, if that minimum is no hop away, by a way no higher than its lowest hop. Values are for the settled form unless they say otherwise. H was searched throughout one sphere, of radius 3.5 Å about an O, so its forms lie at different places. At +1 it's a hydroxyl. At −1 it was searched as H⁻ on metal, and separately as a hydroxyl beside two electrons that metals trap within 4.2 Å of the H, and a level takes the lower of those in each method unless it says otherwise. That second search mostly began by drawing two metals together as the O between them made way. It had no learned potential, hops or settling, so how fast its form arises is unknown, and charge 0 wasn't started from it. A formation energy has the Fermi level at the conduction edge, counts O from ½O₂ and H from ½H₂ at rest, and has Kumagai and Oba's correction for a charge's images. A level (q/q′) is the Fermi level at which those charges tie. Levels are counted from the same method's conduction edge in the perfect cell, with its atoms at rest, so a negative one is in the gap and a positive one in the band. That edge is at Γ, from a 2×2×2 mesh. Electrons that spread over more than a quarter of the atoms are the band's, and give no value. Atoms' shares and charges, lengths and harmonic wavenumbers are r²SCAN's. A free energy adds the ideal gas and three modes for each atom that comes or goes, and no other change in the film's vibrations or edges. To see whether the glass itself had relaxed, each full shell's form was undone, with any missing O put back in the best of up to 25 holes. A form one hop away wasn't, and may include such a gain. It's the end of one of the lowest few hops, and others may end lower. In, Ga and Zn count as bonded to O within 2.65, 2.35 and 2.5 Å, and to H within 2.45, 2.2 and 2.25. A bond to O is broken or made if it passes that by 0.15 Å on both sides. Coordinates are in Å from the O, the vacant site, the H or the middle of two H.", "film's_making": "The film is modelled by 8 cubic, periodic and stoichiometric cells of 174 atoms, with no surface and no hydrogen of their own. A learned potential cooled each from a melt, at 10 K/ps from 1,900 to 700 K, at no pressure. r²SCAN relaxed the cells to zero pressure, though a cube keeps a shear stress of about 1 GPa, and aged them: it put a vacancy (neutral, and +2) or a proton at each O, or a hydride beside each metal atom, relaxed, undid that and relaxed again, and kept any form that was over 0.04 eV lower with no O–O or metal–metal bond. A wider search can still find lower ones. A sputtered or ALD film isn't made so, and its structure may differ.", "known_errors": "At 34 sites r²SCAN's search was repeated with twice the effort and another seed. Of their 60 forms, 49 kept their energy within 0.05 eV. Seven came out lower, by up to 0.4 eV (about 30% of r²SCAN's gap), and four higher, by up to 0.75. Forms in five compositions were relaxed again in cells eight times as large, in r²SCAN at the lower cutoff and with no new search. Some bare vacancies then gave their electrons to the band, and fell by 0.4 to 1.5 eV (30% of r²SCAN's gap or more), so the small cell can hold forms that a film wouldn't. They were all three neutral ones whose filled level lay within 0.3 eV of the conduction edge, three of 13 from there to 0.7, and seven of nine at +1 within 0.6, but none of 13 deeper forms. With electrons kept at the defect, 39 levels moved by 0.05 eV (root mean square; 4% of that gap), and 81 formation energies by 0.06, but 20 others, in which more than five atoms move over 0.5 Å, by 0.18 (15%). At the same structures, 16 r²SCAN levels differed in VASP by 0.04 eV, and 40 formation energies by 0.07 (root mean squares; 3 and 5% of the gap). From each method's conduction edge, 29 levels lay on average 0.57 eV higher in r²SCAN than in the RPA with G₀W₀'s edge, and 0.40 higher in HSE06 (19 and 14% of G₀W₀'s gap). DD-PBE0's and HISS's differed from the RPA's by 2 and 5% of it (root mean squares), though their gaps are 17% wider. Those tests were made before the hydroxyl was searched at −1. With about twice the starts its energy stayed within 0.05 eV at 17 of 24 sites, fell at six, by up to 0.3 eV (about 25% of r²SCAN's gap), and rose at one, by 0.4. A site then also starts from the whole cell's other minima, which lowered about one in eight, by a median of 0.3 eV and up to 1.2. Others may be missed by as much. In cells eight times as large, 20 forms with two electrons trapped beside one H were relaxed again too. Five of the nine whose filled level lay over r²SCAN's conduction edge or within 0.3 eV of it gave them to the band, but none of 11 deeper ones. With their electrons kept, their levels moved by 0.05 eV (root mean square; 3% of r²SCAN's gap). With the hydroxyl, 13 r²SCAN levels differed in VASP by 0.02 eV (2% of the gap), and 11 lay on average 0.57 eV over the RPA's, HSE06's 0.36 over, DD-PBE0's 0.04 under and HISS's 0.06 over (19, 12, 1 and 2% of G₀W₀'s gap). The correction for images puts its whole charge at the H, which by a model of two point charges lowers its level by about 0.02 eV.", "lab_check": "We found no measured thermodynamic level or formation energy of this defect in an amorphous film, so those and their trends with composition are unchecked. r²SCAN and HSE06 make H a shallow donor in crystalline ZnO, In₂O₃ and β-Ga₂O₃, as H or muonium is observed to be, while DD-PBE0 and HISS put its (+1/−1) level 0.3 eV under β-Ga₂O₃'s conduction edge. In dense amorphous InGaZnO₄ each method makes the lowest H⁺ stabler than the lowest H⁻ up to the conduction edge, in all eight cells, and in HSE06 no neutral atom was stable at any of 58 sites, as measured carriers and muons imply. A hydroxyl beside two trapped electrons, which was searched after that check, is stabler than the cell's lowest H⁺ at the edge in one of them in DD-PBE0 and HISS, and in none in r²SCAN or HSE06. With no bar set, H⁻'s filled level there (at the 50 or so sites where it stood out from the valence band) was on average 27% shallower in HSE06 than a measured state that grows with H but may be OH's, and 3 to 6% deeper in HISS and DD-PBE0. Five of hydrogen's harmonic wavenumbers in crystalline ZnO and In₂O₃ were 5.3% from measured ones in r²SCAN (root mean square, with the stretches' anharmonicity taken out), which just misses our bar of 5%. HSE06's gap of amorphous InGaZnO₄ is 21% under measured ones, and DD-PBE0's and HISS's are 8 to 9% over.", "cell": {"atoms": "In24 Ga36 Zn12 O102", "side_Å": 13.04, "film's_density_g/cm³": 5.81}, "site": "cell 4, site 97, an O that was chosen at random, apart from its cell's others", "cell's_gap_eV": {"r²SCAN": 1.7, "HSE06": 2.83, "DD-PBE0": 3.84, "HISS": 3.78, "HSE06, relaxed": 2.9}, "calculated_static_permittivity_in_the_correction": 12.9, "charges": [{"charge": "+1", "starting_structures": "58, of which 19 went to another place or bonding", "hydrogen_is": "a hydroxyl", "hydrogen": [{"nearest_O_Å": 0.988, "next_O_Å": 1.89, "between_those_O_Å": 2.85, "nearest_O's_metals": "Ga at 1.88 Å (4 O), In at 2.15 Å (6 O)", "Bader_charge_e": 0.61}], "from_the_chosen_site_Å": 2.95, "film's_change": {"furthest_move": "O by 0.68 Å", "move_over_0.5_Å": "3 O and 2 In", "bonds_broken": "3 In–O and 1 Ga–O", "bonds_made": "3 In–O"}, "atoms_within_3.5_Å_xyz": "H 0.00 0.00 0.00; O 0.11 -0.03 -0.98; O 0.16 -0.32 1.86; O -2.26 0.29 0.37; Ga 0.34 1.74 -1.57; In -1.75 -1.00 -1.46; Ga 1.98 -0.38 1.56; O -0.70 2.66 -0.38; Ga -0.69 -1.99 1.90; O -1.54 -2.43 0.14; Ga -2.00 2.05 0.78; O 2.70 -1.28 0.05; O 2.31 1.42 1.54; O 2.13 2.14 -1.52; O 0.32 -2.81 -1.89; In 2.22 -1.83 -1.87; O 0.83 -3.10 1.31", "H's_wavenumbers_cm⁻¹": [3292, 1155, 913], "formation_energy_eV": {"r²SCAN": -0.65, "HSE06": -0.5, "DD-PBE0": -0.11, "HISS": -0.29, "HSE06, relaxed": -0.44}, "of_which_the_images'_correction_in_r²SCAN_eV": 0.08, "to_add_for_a_free_energy_eV": {"for its H, against 0.05 bar of H₂": {"100 °C": 0.45}}}, {"charge": "0", "searched_without": "any start from the hydroxyl beside trapped electrons, which with one electron may be a form too, and the lowest", "starting_structures": "2, of which 2 gave electrons to the conduction band", "no_form": "r²SCAN found none here, and the hybrids weren't tried."}, {"charge": "−1", "searched_as": "H⁻ on metal", "starting_structures": "45, of which 15 went to another place or bonding and 9 gave electrons to the conduction band", "hydrogen_is": "H on metal", "hydrogen": [{"nearest_O_Å": 2.402, "its_metals": "Ga at 1.87 Å (4 O), In at 1.95 Å (5 O)", "Bader_charge_e": -0.5}], "from_the_chosen_site_Å": 3.68, "film's_change": {"furthest_move": "Ga by 0.25 Å"}, "atoms_within_3.5_Å_xyz": "H 0.00 0.00 0.00; Ga -0.69 -0.04 1.74; In -1.24 -0.98 -1.14; O -2.10 -0.83 0.82; O 1.05 -0.18 2.33; O 2.70 -0.94 0.05; O -0.36 -0.05 -2.86; O 1.41 2.37 0.93; O -1.23 1.80 1.94; O -2.56 1.16 -1.07; Ga 1.96 -1.63 1.60; O 0.05 -2.72 -1.33; Ga -2.23 2.25 0.40; Ga 0.79 3.06 -0.85; In 3.10 1.20 0.14; O 0.61 -2.92 1.56; O 2.29 2.03 -1.53", "H's_wavenumbers_cm⁻¹": [1245, 1036, 620], "highest_filled_Kohn–Sham_level_with_over_8%_on_H,_where_near_or_over_the_valence_edge_eV": {"r²SCAN": -1.33, "HSE06": -2.23, "DD-PBE0": -3.2, "HISS": -3.04, "HSE06, relaxed": -2.23}, "formation_energy_eV": {"r²SCAN": 0.92, "HSE06": 0.79, "DD-PBE0": 0.35, "HISS": 0.41, "HSE06, relaxed": 0.74}, "of_which_the_images'_correction_in_r²SCAN_eV": 0.13, "to_add_for_a_free_energy_eV": {"for its H, against 0.05 bar of H₂": {"100 °C": 0.3, "250 °C": 0.42}}}, {"charge": "−1", "searched_as": "a hydroxyl beside two trapped electrons", "starting_structures": "98, of which 39 gave electrons to the conduction band, 26 went to another place or bonding and 6 trapped their charge elsewhere in the film", "hydrogen_is": "a hydroxyl", "hydrogen": [{"nearest_O_Å": 0.977, "next_O_Å": 1.74, "between_those_O_Å": 2.71, "nearest_O's_metals": "Ga at 1.93 Å (5 O), In at 2.14 Å (6 O)", "Bader_charge_e": 0.61}], "trapped_electrons": {"of_the_highest_filled_level": "In with 4 O has 19% (and gains 0.57 e), In with 3 O has 19% (and gains 0.56 e)", "closest_of_those_metals": "In–In at 2.83 Å, against 3.62 in the perfect film"}, "from_the_chosen_site_Å": 3.08, "film's_change": {"furthest_move": "O by 3.09 Å", "move_over_0.5_Å": "5 O and 1 In", "bonds_broken": "5 In–O, 2 Ga–O and 1 Zn–O", "bonds_made": "4 In–O, 2 Ga–O and 1 Zn–O"}, "atoms_within_3.5_Å_xyz": "H 0.00 0.00 0.00; O -0.55 -0.71 0.38; O 1.03 1.12 -0.84; In 2.42 0.63 0.68; Ga -1.45 -0.65 2.09; O 2.07 -1.57 0.49; In -1.99 -1.65 -0.90; Ga -0.10 2.59 -0.97; O 1.12 1.76 1.84; O -0.92 -0.71 -2.54; In 1.05 0.03 -2.63; O 0.17 -1.00 2.96; Ga 1.13 -2.19 1.94; O -1.91 1.22 2.19; Ga -2.87 1.60 0.63; O -3.21 0.50 -0.84; O -2.82 -1.46 1.09; O -1.74 2.91 -0.08; O -0.91 2.12 -2.54", "H's_wavenumbers_cm⁻¹": [3410, 988, 797], "trapped_electrons'_Kohn–Sham_level_eV": {"r²SCAN": -1.08, "HSE06": -1.78, "DD-PBE0": -2.69, "HISS": -2.4, "HSE06, relaxed": -1.8}, "formation_energy_eV": {"r²SCAN": 0.34, "HSE06": 0.02, "DD-PBE0": -0.43, "HISS": -0.41, "HSE06, relaxed": 0.01}, "of_which_the_images'_correction_in_r²SCAN_eV": 0.15, "relaxed_at_+1,_in_r²SCAN_at_the_lower_cutoff": {"over_the_form_given_at_+1_eV": 1.31, "film's_furthest_atom_from_its_first_place_Å": 4.41}}], "level_(+1/−1)_from_the_conduction_edge_eV": {"r²SCAN": 0.5, "HSE06": 0.26, "DD-PBE0": -0.16, "HISS": -0.06, "HSE06, relaxed": 0.22}, "that_level_with_each_form_at_−1_eV": {"searched as H⁻ on metal": {"r²SCAN": 0.78, "HSE06": 0.65, "DD-PBE0": 0.23, "HISS": 0.35, "HSE06, relaxed": 0.59}, "searched as a hydroxyl beside two trapped electrons": {"r²SCAN": 0.5, "HSE06": 0.26, "DD-PBE0": -0.16, "HISS": -0.06, "HSE06, relaxed": 0.22}}, "stable_charge_at_the_conduction_edge,_before_any_hop": {"r²SCAN": "+1", "HSE06": "+1", "DD-PBE0": "−1", "HISS": "−1", "HSE06, relaxed": "+1"}, "those_methods_agree_on_it": false, "notes": ["At charge +1, the film doesn't go back once the defect is undone, but in r²SCAN stays 0.07 eV over where it began.", "In the first form at −1, it settled outside the places or the bonding that were searched, and the values are for where it went.", "In the second form at −1, the film doesn't go back once the defect is undone, but in r²SCAN stays 1.70 eV over where it began."], "note_on_the_runs": "A run of rough relaxations has up to four, with the time of all and the steps of the longest.", "run_times": ["rough r²SCAN relaxations of a search, in our DFT code, 27 runs (175 atoms): 118 to 555 s each on 8 vCPUs (AMD EPYC).", "relaxations with a learned potential, and not DFT, 2 runs (175 atoms): 4 to 8 s each on one shared H100.", "rough r²SCAN relaxations of a search, in our DFT code, 32 runs (174 to 175 atoms): 82 to 2,506 s each on 4 vCPUs (AMD EPYC, Intel Xeon).", "r²SCAN relaxation and single point, in our DFT code, 5 runs (174 to 175 atoms): 179 to 554 s each on 8 vCPUs (AMD EPYC, Intel Xeon).", "single points in HSE06, DD-PBE0, HISS, with the search for lower states, in our DFT code, 3 runs (175 atoms): 44 to 51 s each on one H100.", "HSE06 relaxation and single point, in our DFT code, 3 runs (175 atoms): 24 to 31 s each on one H100.", "r²SCAN force constants by finite differences, in our DFT code, 3 runs (175 atoms): 266 to 441 s each on 8 vCPUs (AMD EPYC).", "the molecule H₂ in each method, in our DFT code (2 atoms): 59 s on one H200.", "rough r²SCAN relaxations of a search, in our DFT code (174 atoms): 9 s on one H200.", "r²SCAN relaxation and single point, in our DFT code (174 atoms): 19 s on one H200.", "single points in HSE06, DD-PBE0, HISS, with the search for lower states, in our DFT code (174 atoms): 41 s on one H200.", "HSE06 relaxation and single point, in our DFT code (174 atoms): 30 s on one H200.", "single points in r²SCAN, HSE06, DD-PBE0, HISS, with the search for lower states, in our DFT code (174 atoms): 136 s on one H200.", "single points in HSE06, with the search for lower states, in our DFT code (174 atoms): 39 s on one H200."]}